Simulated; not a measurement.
{"formula": "Na2MnTiSe4", "space_group": "P2/m", "property": "magnetocrystalline anisotropy and orbital moments", "method": {"name": "r²SCAN with spin–orbit coupling, in the projected form, by second variation, summed by tetrahedra", "program": "dft", "known_error": "On 20 ferromagnetic metals in our tests, given their measured structures and orders, it had the measured easy direction for 16 and the anisotropy constant within a factor of two for 10, but another order can reverse its sign. r²SCAN has no unique form for spins that can tilt. On 60 random magnets with small cells, in the DFT code but with smearing, older PAW data and coarser k-meshes, the spin–orbit part in its multicollinear form, which we trust less, differed from the projected form's by a median of 21%, and had the other sign for 6. In the projected form, second variation came within 10% of self-consistent runs for 56 of the 58 of those that had both."}, "notes": ["The anisotropy field is 2K/M, the magnetic hardness is √(K/μ₀M²), and the bound on the energy product is for a coercivity as large as that field.", "The anisotropy is for 0 K, and includes the dipolar energy. We haven't tested the orbital moments against measurements.", "An element's sites are numbered as they come in the structure.", "The remaining notes are on the crystal's structure and ground state.", "Without a U, r²SCAN can turn an insulating sulfide or selenide with moments into a metal, as r²SCAN did GaV₄S₈ in our tests, though most such metals had no gap in HSE06 either.", "r²SCAN can give a metal moments that are too large, or that the real one lacks, and can choose the wrong order."], "caution": "The crystal's structure or ground state is in some doubt; see the notes after the results.", "values": {"anisotropy_constant_MJ_per_m3": 0.11, "anisotropy_energy_meV_per_magnetic_atom": 0.058, "easy_axis": "[−0.19 0 1]", "hard_axis": "b", "direction_is_clear_of_the_k_point_error": true, "anisotropy_field_T": 0.8, "magnetic_hardness_parameter": 1.09, "bound_on_the_energy_product_kJ_per_m3": 23, "spin_magnetisation_T": 0.34, "orbital_moments_μB": {"spins along [−0.19 0 1]": {"Mn": 0.017, "Ti": -0.016, "Se1": 0.007}, "spins along [1 0 0.43]": {"Mn": 0.013, "Ti": -0.014, "Se1": 0.006}}}, "structure": {"cell": {"a": 6.729, "b": 3.77, "c": 7.186, "beta": 108.21}, "sites": [["Na", "1a", 0, 0, 0], ["Na", "1e", 0.5, 0.5, 0], ["Mn", "1f", 0, 0.5, 0.5], ["Ti", "1g", 0.5, 0, 0.5], ["Se", "2m", 0.2426, 0, 0.7071], ["Se", "2n", 0.2746, 0.5, 0.2854]], "relaxed_in": "r²SCAN", "starting_structure": "a calculated one from the Alexandria database"}, "ground_state": {"method": "r²SCAN", "program": "dft", "energy_above_hull_meV_per_atom": 5, "magnetic_order": "ferromagnetic", "kind_of_order_is_decided_in_this_method": false}, "notes_on_the_results": {"notes": ["Spin–orbit coupling is added to the collinear state by second variation. In r²SCAN the spin moments within atomic spheres are Mn 4.27, Ti 0.40 μB. The magnetic atoms are taken to be those of Mn and Ti.", "The easiest direction is [−0.19 0 1]. Spins along [1 0 0.43] cost 0.058 meV per magnetic atom more, and along b, the hardest, 0.091. The barrier between the first two is K = 0.108 MJ/m³, to within about 0.004 from the k-points and how they are summed.", "In meV per magnetic atom, the energy along [1 0 0.43] less that along [−0.19 0 1] is made of +0.065 from spin–orbit coupling in second variation with smearing, −0.001 from removing the smearing and −0.005 from the dipolar fields between the atoms (without a sample's shape). Half the change in each element's spin–orbit energy is Na +0.000, Mn +0.000, Ti +0.011, Se +0.053. That splits what two elements cause together equally between them, and would add up to the first part if second order were exact.", "Orbital moments are means over a site's atoms, projected on orthogonalised (Löwdin) atomic orbitals, in second variation, and positive where parallel to the atom's spin.", "The dipolar part is summed over the spin density of the run without spin–orbit coupling. It leaves out each atom's field on itself, taking an atom to be all the points that lie nearest to it. With touching spheres as the atoms, it would be −0.004 meV per magnetic atom, in place of −0.005.", "In its projected form, r²SCAN sees the spin density only along the direction that is being tested, so a tilt of the spins away from that direction has no exchange field.", "The finest k-mesh has 2,016 points. The directions' energies are summed on it by tetrahedra, which have no smearing but converge more slowly with the k-mesh. The density, the spin and orbital moments and the elements' shares have a Gaussian smearing of 0.1 eV. The PAW data and the cutoff, of 528 eV, are the defaults of the DFT code.", "The remaining notes are on the crystal's structure and ground state.", "The magnetic order is undecided, since the lowest states are too close to rank with confidence."]}, "run_times": {"this_property": ["r²SCAN single point (8 atoms, 252 k-points, spin-polarised): 25 s on 8 vCPUs (Intel Xeon).", "NumPy and SciPy, dipolar sum over the spin density: 3 s on 8 vCPUs (Intel Xeon).", "r²SCAN single point with force-theorem magnetic anisotropy, continued from the converged state (8 atoms, 252 k-points, 2,016-point k-mesh for the non-self-consistent bands, spin-polarised): 4.1 min on 8 vCPUs (Intel Xeon).", "Together these used 36 vCPU-minutes."]}}